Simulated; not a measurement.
{"formula": "Ru4O3F9", "space_group": "P1", "property": "band gap and magnetic moments under pressure", "method": {"name": "r²SCAN, from cells of slightly less and more volume with the shape and atoms relaxed, at 0 K", "program": "dft", "known_error": "In our tests of r²SCAN on nine mostly stiff crystals without moments, the gap's dE/d ln V was on average 1.0 eV from the measured one and its dE/dP 7 meV per GPa, though a soft crystal's error per GPa can be many times that, and those tests say nothing of a magnet's slopes."}, "notes": ["The remaining notes are on the crystal's structure and ground state.", "r²SCAN can choose the wrong magnetic order, or give one to a crystal that really has none."], "caution": "Some of these results are doubtful; see the notes after them.", "values": {"gap_slope_with_pressure_meV_per_GPa": -14.7, "gap_slope_with_log_volume_eV": 0.78, "least_direct_gap_slope_with_log_volume_eV": 0.5, "log_moment_slope_with_log_volume": 0.27, "hydrostatic_bulk_modulus_GPa": 52.7}, "structure": {"cell": {"a": 4.93, "b": 5.384, "c": 16.608, "alpha": 85, "beta": 82.44, "gamma": 62.34}, "sites": [["Ru", "1a", 0, 0, 0], ["Ru", "1a", 0.0874, 0.1104, 0.6209], ["Ru", "1a", 0.2337, 0.2479, 0.2539], ["Ru", "1a", 0.3261, 0.3604, 0.8781], ["Ru", "1a", 0.4703, 0.5125, 0.5101], ["Ru", "1a", 0.6412, 0.6067, 0.1315], ["Ru", "1a", 0.7375, 0.7243, 0.7562], ["Ru", "1a", 0.8259, 0.8917, 0.3761], ["O", "1a", 0.1529, 0.8071, 0.5637], ["O", "1a", 0.1897, 0.2117, 0.9687], ["O", "1a", 0.4494, 0.0946, 0.3451], ["O", "1a", 0.6999, 0.3201, 0.5929], ["O", "1a", 0.9478, 0.5966, 0.8431], ["O", "1a", 1.0173, 0.4009, 0.1625], ["F", "1a", 0.0165, 1.0072, 0.2764], ["F", "1a", 0.0682, 0.4244, 0.6867], ["F", "1a", 0.2041, 0.846, 0.1014], ["F", "1a", 0.2488, 0.2731, 0.5261], ["F", "1a", 0.2635, 0.659, 0.4062], ["F", "1a", 0.3261, 0.6656, 0.941], ["F", "1a", 0.3735, 0.0385, 0.8145], ["F", "1a", 0.4492, 0.4898, 0.2308], ["F", "1a", 0.5194, 0.4902, 0.7775], ["F", "1a", 0.5215, 0.8827, 0.6545], ["F", "1a", 0.585, 0.9435, 0.1872], ["F", "1a", 0.6531, 0.3046, 0.0663], ["F", "1a", 0.6933, 0.7443, 0.4811], ["F", "1a", 0.7731, 0.1255, 0.9014], ["F", "1a", 0.7781, 0.7615, 0.0292], ["F", "1a", 0.8035, 0.2059, 0.4366], ["F", "1a", 0.8841, 0.5536, 0.3204], ["F", "1a", 0.9441, 0.9699, 0.725]], "relaxed_in": "r²SCAN", "starting_structure": "a guess, made by putting other elements into another crystal's structure, and relaxing or resizing it with learned potentials"}, "ground_state": {"method": "r²SCAN", "program": "dft", "energy_above_hull_meV_per_atom": 4, "band_gap_eV": 0.42, "magnetic_order": "antiferromagnetic"}, "notes_on_the_results": {"notes": ["With 2% less and more volume (steps of 0.02 in ln V), and the shape and atoms relaxed, in the same magnetic order, the pressure changes by +1.14 and −0.97 GPa, which is a bulk modulus of 52.7 GPa. Each 1% of volume changes a by 0.48%, b by 0.12% and c by 0.49%, and the angles too.", "The r²SCAN gap changes by −17 meV when squeezed and by +14 meV when stretched, so dE/d ln V is 0.78 eV and dE/dP is −14.7 meV per GPa.", "The least direct gap changes by −10 meV when squeezed and by +10 meV when stretched, so its dE/d ln V is 0.50 eV and its dE/dP is −9.5 meV per GPa.", "The integral of the spin density's size, which is 0.30 μB per atom, changes by −0.55% when squeezed and by +0.54% when stretched, so d ln m/d ln V is 0.27.", "A slope of under 1 eV in the volume is within the method's error, so even its sign is unsure.", "The remaining notes are on the crystal's structure and ground state.", "Without a U, the gap in r²SCAN of a compound with moments on an open d shell can be several times too narrow.", "The ground state leaves out spin–orbit coupling, which is strong on Ru, and can change or remove the moments, and with them the order and any gap."]}, "run_times": {"this_property": ["r²SCAN relaxation in a fixed cell, 9 runs (64 atoms, 56 k-points, spin-polarised): from 4.5 min (2 steps) to 13 min (6 steps) on 16 vCPUs (AMD EPYC), summing to 80 min.", "r²SCAN single point with band energies, 3 runs (64 atoms, 56 k-points, bands at 38 k-points, spin-polarised): 2.4 to 3.7 min each on 16 vCPUs (AMD EPYC), summing to 9.7 min.", "Together these used 24 vCPU-hours."]}}